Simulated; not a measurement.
{"material": "amorphous Hf₅₈Ta₃₀Si₁₂ oxide", "nominal_atomic_percent": {"Hf": 18.41, "O": 68.25, "Si": 3.81, "Ta": 9.52}, "how_its_cells_were_made": "The learned potential PET-MAD-S 1.6 cooled 6 melts of about 104 atoms (starting temperature 3900 to 4500 K) at 87 to 99 K/ps, with its pressure corrected to DFT's, to 45% of their starting temperature, and then to 300 K in a few ps. VASP, in r²SCAN+rVV10 without spin, then relaxed each glass's atoms and volume at 0 K. Springs kept the hot anions from pairing. So fast a quench leaves more disorder than a real glass has, and the composition may really crystallise or unmix.", "cell": "Number 5 of 6. One cell's values scatter about the glass's.", "atoms_in_the_cell": {"Hf": 19, "O": 71, "Si": 4, "Ta": 10}, "structure": {"method": "A learned potential's quench, last relaxed in r²SCAN+rVV10 by our DFT code.", "cubic_cell_side_angstrom": 11.026, "positions_angstrom": {"Hf": [[2.47, 3.02, 3.47], [0.02, 5.78, 2.48], [6.69, 2.59, 6.06], [6.98, 7.83, 8.47], [2.33, 7.02, 10.8], [6.14, 2.18, 2.84], [5.73, 10.59, 6.97], [3.86, 8.02, 3.88], [0.72, 10.76, 10.43], [0.7, 8.33, 5.27], [3.38, 7.5, 7.17], [9.65, 2.81, 3.98], [4.32, 9.52, 9.58], [0.69, 0.67, 5.11], [3.45, 0.25, 1.22], [9.65, 8.2, 0.27], [8.79, 10.1, 5.77], [8.17, 3.69, 9.2], [10.59, 7.61, 8.43]], "O": [[7.38, 0.5, 5.99], [4.71, 1.59, 0.16], [10.54, 1.29, 10.73], [10.38, 2.02, 6.17], [8.49, 9.44, 3.91], [7.46, 6.21, 4.98], [5.22, 1.78, 4.72], [3.07, 7.93, 9.15], [1.35, 3.79, 7.23], [10.81, 10.09, 6.17], [4.1, 6.1, 3.33], [6.75, 6.21, 7.4], [2.47, 2.41, 1.6], [4.78, 3.73, 9.04], [3.39, 5.52, 7.37], [10.11, 10.03, 1.34], [2.08, 1.09, 6.37], [0.35, 6.88, 9.99], [3.53, 10.43, 7.76], [7.46, 9.37, 7.22], [4.9, 7.02, 5.62], [1.5, 5.73, 1.08], [0.14, 3.61, 1.03], [1.42, 4.65, 3.41], [10.55, 6.74, 4.4], [8.13, 3.46, 7.19], [10.11, 3.4, 8.92], [1.15, 7.57, 7.13], [7.04, 2.18, 9.59], [8.78, 3.29, 0.23], [3.33, 1.91, 8.42], [9.67, 1.74, 2.14], [9.54, 0.63, 4.3], [1.43, 0.02, 1.44], [9.89, 4.39, 5.32], [9.32, 4.5, 2.72], [6.53, 3.86, 1.77], [1.55, 8.79, 0.33], [0.61, 9.98, 3.9], [1.79, 2.97, 9.87], [4.45, 3.55, 3.06], [3.12, 9.53, 2.56], [3.85, 4.4, 0.67], [5.69, 10.91, 9.08], [7.79, 8.68, 0.95], [4.85, 0.55, 2.71], [4.72, 10.26, 5.14], [9.51, 7.98, 6.36], [4.86, 9.78, 0.58], [5.58, 8.48, 2.92], [4.21, 7.0, 0.87], [2.75, 0.95, 4.03], [8.73, 7.59, 9.39], [10.51, 9.32, 9.7], [5.11, 8.61, 7.71], [0.59, 2.27, 3.92], [1.76, 7.66, 3.45], [7.49, 5.21, 10.29], [5.87, 8.07, 10.08], [9.93, 5.7, 7.41], [6.59, 6.28, 1.58], [5.74, 4.36, 5.78], [2.88, 10.79, 10.35], [1.09, 0.29, 8.59], [7.6, 2.67, 4.17], [5.54, 1.59, 7.33], [2.73, 8.55, 5.54], [9.45, 6.21, 0.89], [2.48, 5.24, 9.8], [10.85, 7.79, 1.96], [7.34, 0.59, 2.18]], "Si": [[10.1, 2.42, 0.72], [4.3, 0.51, 4.26], [2.46, 0.64, 7.86], [6.08, 5.92, 5.92]], "Ta": [[8.04, 4.99, 1.06], [5.92, 8.25, 1.11], [1.21, 9.21, 2.22], [9.22, 6.21, 5.65], [1.97, 3.88, 0.39], [8.92, 10.81, 2.64], [5.22, 1.84, 9.41], [10.54, 3.64, 7.13], [2.97, 4.01, 8.45], [4.9, 5.2, 1.94]]}}, "density": {"method": "The volume that VASP's r²SCAN+rVV10 gave after the learned potential's quench.", "known_error": "It was 4% from the measured density (root mean square) in 45 oxide glasses and dense films.", "g_per_cm3": 7.99}, "thermal_conductivity": {"method": "Calculated by the harmonic theory of Allen and Feldman, in r²SCAN+rVV10 without spin, by our plane-wave PAW DFT code. That relaxed the cell's atoms again at its volume, to 0.003 eV/Å, and found its force constants by perturbation theory, at 500 eV and Γ. They were interpolated to 4×4×4 wavevectors, with the long-ranged forces of the Born charges. A mode's diffusivity sums its couplings to the others by the heat flux, and we gave that sum's delta function a Gaussian's standard deviation of 1.1 meV, which is four spacings of the lower half of the modes. The modes have Bose–Einstein statistics, and the structure is frozen at every temperature. Anharmonicity, the long free paths of sound waves, any electrons' heat and a film's interfaces are left out.", "known_error": "It usually reads low, and it failed its check on films. For about 55 bulk oxide glasses at room temperature, it gave a median 0.8 of the measured value, and 0.65 to 1.1 for eight in ten. About a quarter of those were measured as diffusivities, which we multiplied by our own heat capacities. For 19 oxide and nitride films the median was 0.8 too, but that range was 0.5 to 1.6, and it predicted the changes between one laboratory's films no better than assuming none. In–Zn and In–Ga–Zn oxides read 0.45 to 0.75, and no oxide of Hf or Zr could be checked. Other temperatures are nearly unchecked, and the cold values can be much lower still, as Si₃N₄'s was at 100 K.", "at_300_k_w_per_m_k": 0.692, "along_x_y_and_z_at_300_k_w_per_m_k": [0.706, 0.681, 0.689], "by_temperature_w_per_m_k": {"100 K": 0.341, "150 K": 0.466, "200 K": 0.563, "250 K": 0.637, "300 K": 0.692, "400 K": 0.764, "500 K": 0.805, "600 K": 0.831}}, "dielectric_response": {"method": "Perturbation theory in r²SCAN+rVV10 by our DFT code, on a shifted 2×2×2 mesh, with the ions' part from the harmonic modes at Γ. One soft mode can dominate that part in a cell.", "known_error": "These weren't themselves checked against measurements. In 356 oxide cells both constants were a median 2% above those of a method in VASP, whose static constant erred by about 25% against measured oxides. That one was 1.6 to 1.8 times too high for five of nine films with much La or Zr, and only 0.4 to 0.6 of the four highest measured constants, those of Nb₂O₅, SrTa₂O₆, LaLuO₃ and a bismuth borate.", "electronic_dielectric_constant": 4.05, "static_dielectric_constant": 15.4, "mean_born_charges_e": {"Hf": 5.02, "O": -2.35, "Si": 3.76, "Ta": 5.63}}, "run_times": ["r²SCAN+rVV10 relaxation, perturbation theory with a field and Allen–Feldman sums in our DFT code (104 atoms): 836 s on 16 vCPUs (AMD EPYC)."]}